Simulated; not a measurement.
{"step": "Ni(tmeda)Cl2* → Ni(tmeda)Cl* + Cl*", "covered_by": "I*, 6 in the cell, or 3.9 a nm²", "abbreviations": {"tmeda": "tetramethylethylenediamine, C6H16N2"}, "face": "NiSi(111)", "about": "Part of a network of reactions for the thermal atomic layer deposition of NiSi on itself. The slab was cut from the crystal at rev-vdW-DF2's lattice (a = 5.156, b = 3.364, c = 5.600 Å), and is 8.2 Å thick, with its lowest 57% of atoms held and Ni and Si outermost. In rev-vdW-DF2 it had the lowest surface energy, by only 1 to 3%, of 39 endings of 9 low-index faces that aren't polar, each in its smallest cell, at chemical potentials midway between those of the film's equilibria with its two neighbouring solids. In rev-vdW-DF2's tests of this slab with Cl, CO and an adatom, a finer k-mesh than the energies' moved an energy of adsorption by up to 0.01 eV (0.8%), a wider cell (where the site was the same) by 0.009 eV (0.7%), and more held layers by 0.03 eV (2.3%), where the percentages are of those energies' mean size.", "method": "Plane-wave PAW DFT in our DFT code. rev-vdW-DF2 made the structures and vibrations, from starts that learned potentials proposed, and r²SCAN+rVV10, optB88-vdW and RPBE are single points on those structures. optB88-vdW is close kin to rev-vdW-DF2, so their agreement shows little. RPBE has no dispersion, so it binds large fragments too weakly, to the slab and to each other. A star marks what is adsorbed. Energies are electronic, with no zero-point energy unless they say so. PET-MAD ran with D3 dispersion. The slab is Ni56Si64, with its lowest 68 atoms held, in a cell of 1.54 nm² by 27.5 Å, with a dipole correction. Its k-mesh is 2×2 shifted for structures and 3×3 shifted for energies, which are extrapolated from a Gaussian smearing of 0.2 eV. Each energy had a search for lower electronic states. rev-vdW-DF2's also tested for a magnet, and the other methods have spin only where it found one. In a bond or a structure the slab's atoms are marked (s) and the layer's (l), and z is from the slab's highest atom under the layer alone. Atoms count as bonded within 1.22 times the sum of their covalent radii plus 0.1 Å, and hollows of different stacking aren't told apart. Wavenumbers are with the slab held still, so by the reduced mass the stretch of a bond to one of its atoms is too low, by up to about half where that atom is much the lighter. The layer is held still too, so the stretch of a heavy atom's bond to one of its light atoms can be several times too low. The layer's copies are spectators, and whatever the equation names is added to them. Every structure has that same count, which stay whole on the slab but are arranged anew, and its energy is taken against the layer alone, as its own search arranged it, which needn't be the lowest way. What is added can squeeze the spectators into the rest of a small cell, which can cost more than on a wide face at this coverage. Only a metal atom that is added, bare or in a complex, may bond to spectators, and not if one of its ligands is their like. Any other bond to one counts as another species, and so as another step. Whether such a layer would form, or last at a process's temperature, isn't tested here. Each reactant and product is at its lowest found, in a cell of its own with the whole layer. But Ni(tmeda)Cl2* was sought by landing the free molecule, so a lower form may lie behind a barrier. A path may pass through such a form, and the values still count from the given one.", "the_layer_alone_in_rev-vdW-DF2": {"copies_by_their_bonds": {"I to 1 Si": 4, "I to 1 Ni and 1 Si": 2}}, "search": "The learned potential PET-MAD began 18 scans and 40 guesses with the bonds half made, tried tops in 64 further arrangements of the spectators, and refined the lowest. DFT tried 3 of its lowest paths, and a lower one may exist. Moves between sites, of the spectators too, are taken to be faster than the step.", "known_errors": ["Against 15 barriers of small molecules on Ru, Rh, Ir and NiAl, derived from measurements (three are those of functionals that match molecular beams, one of them RPBE), the mean absolute error was 0.41 eV (46% of the mean size) in rev-vdW-DF2, 0.50 (55%) in r²SCAN+rVV10, 0.35 (39%) in optB88-vdW and 0.16 (18%) in RPBE. On average rev-vdW-DF2 put the 7 from the gas 0.56 eV (77%) too low, the 5 splittings on the surface 0.29 eV (31%) too low and the 3 recombinations 0.28 eV (22%) too high. In rev-vdW-DF2, 29 differences between them of over 0.2 eV (0.87 on average) were 58% off, and 86% had the right sign. So rev-vdW-DF2 missed our pass mark (0.2 eV and 25%, with differences under 50% off and 85% right in sign). RPBE met it. Trends between faces are barely tested. No measured case had a halogen, a precursor or a large ligand, or was on Mo or a silicide.", "In all 26 whole reactions that were checked against tabulated enthalpies (of metal halides, carbonyls and RuO₄), all four methods put the way from the gaseous precursor to the film too far uphill, by a mean 1.6 to 1.9 eV a molecule (47% to 57% of the mean size). Their spread doesn't show this error, and how it's shared among the steps is unknown.", "That check is of clean faces. Among spectators only two values were checked, water's binding among O on Ru and CO's barrier to burning among O on Rh (with 0.44 of a layer, against the measured 0.5), and the mean absolute error was 0.18 eV (20% of the mean size) in rev-vdW-DF2, 0.33 (37%) in r²SCAN+rVV10, 0.18 (21%) in optB88-vdW and 0.27 (30%) in RPBE. These are too few for a pass.", "A lower arrangement may exist. A fragment that is no step's reactant has seldom had such a start.", "Of 161 random states and tops on covered faces, a search twice as long from another seed found one lower by over 0.1 eV for 29 (18%), by 1.12 eV at most, and only a higher one for 25. It found one for 1 of the 2 that had none.", "In 14 random cases with no spin in the narrower cells, VASP's r²SCAN+rVV10 gave the saddles' heights over their two ends within 0.008 eV of this program's on average (1.0% of their mean size), and 0.04 eV at worst."], "outcome": "The top is a saddle that was converged on DFT's forces, with a negative curvature along its mode. DFT relaxations from its two sides gave the structures before and after it. Those could stop at 0.05 eV/Å, so either may be a shelf and no true minimum.", "top_above_the_reactants_eV": {"covered": {"rev-vdW-DF2": 0.37, "r²SCAN+rVV10": 0.28, "optB88-vdW": 0.35, "RPBE": 0.26, "range": "0.11 eV, 35% of their mean size (0.09 eV without RPBE)"}, "clean": {"rev-vdW-DF2": 0.11, "r²SCAN+rVV10": 0.17, "optB88-vdW": 0.11, "RPBE": 0.06}}, "top_above_the_free_molecule_eV": {"covered": {"rev-vdW-DF2": -1.2, "r²SCAN+rVV10": -1.09, "optB88-vdW": -1.46, "RPBE": 0.71, "range": "2.17 eV, 195% of their mean size (0.37 eV without RPBE)", "signs": "differ, but only by RPBE's"}, "clean": {"rev-vdW-DF2": -2.1, "r²SCAN+rVV10": -2.01, "optB88-vdW": -2.24, "RPBE": -0.44}}, "rise_of_the_top_from_the_clean_face_eV": {"rev-vdW-DF2": 0.9, "r²SCAN+rVV10": 0.92, "optB88-vdW": 0.79, "RPBE": 1.15, "range": "0.36 eV, 38% of their mean size (0.13 eV without RPBE)", "signs": "agree"}, "rates": {"about": "By transition-state theory, at kT/h over the highest in free energy of the top and the two sides, with no tunnelling, diffusion or count of equivalent paths. Where two fragments meet, a constant is per site, and is to be multiplied by both coverages. The adsorbate's atoms vibrate harmonically on a rigid slab, with imaginary modes and those under 50 cm⁻¹ raised to that, which understates the entropy of what is loosely bound. They leave out the layer's own vibrations and the entropy of its arrangements. The products apart have no energy here, so no rise to them is counted.", "°C": [200, 300, 400], "forward": {"rev-vdW-DF2_zero_point_change_to_the_top_eV": 0.0, "rev-vdW-DF2_prefactor_over_the_top_at_300_°C_per_s": "2.9e+12", "log10_rate_constant_per_s": {"rev-vdW-DF2": [8.5, 9.2, 9.7], "r²SCAN+rVV10": [9.5, 10.0, 10.4], "optB88-vdW": [8.7, 9.4, 9.8], "RPBE": [9.7, 10.2, 10.5], "range": [1.2, 1.0, 0.8], "range_without_RPBE": [1.0, 0.8, 0.7]}}, "from_the_gas": {"about": "Of an ideal gas that is trapped at every collision, and then either leaves or takes this step, on 15 sites a nm². It assumes a free way to where the path begins, which may be a ready hole in the layer, so the real chance may be orders of magnitude lower.", "collisions_per_site_and_s_at_10_Pa": [5200.0, 4700.0, 4300.0], "log10_chance_per_collision_if_the_way_in_is_free": {"rev-vdW-DF2": [0.0, 0.0, 0.0], "r²SCAN+rVV10": [0.0, 0.0, 0.0], "optB88-vdW": [0.0, 0.0, 0.0], "RPBE": [-13.0, -11.5, -10.4], "range": [13.0, 11.5, 10.4], "range_without_RPBE": [0.0, 0.0, 0.0]}}}, "in_rev-vdW-DF2": {"apart": {"Ni(tmeda)Cl2*": "Cl to 1 Si (×2)"}, "along_the_path": {"before": {"eV_against_the_top_on_the_structures_mesh": -0.17, "parting_Ni1–Cl26_Å": 2.24, "bonded": "Cl to 1 Si; Cl to 1 Ni"}, "top": {"eV_against_the_top_on_the_structures_mesh": 0.0, "parting_Ni1–Cl26_Å": 2.71, "bonded": "Cl to 1 Si; Cl to 1 Ni"}, "after": {"eV_against_the_top_on_the_structures_mesh": -0.08, "parting_Ni1–Cl26_Å": 3.53, "bonded": "Cl to 1 Si; Cl to 1 Ni; Ni to a spectator's I"}}, "at_the_top": {"bonds_to_the_slab_Å": {"Cl26–Si(s)": [2.16], "Cl27–Ni(s)": [2.34]}, "own_bonds_Å": {"Ni1–N6": 2.04, "C2–N6": 1.49, "N6–C7": 1.48, "N6–C11": 1.49, "C11–C14": 1.52, "Ni1–N17": 2.08, "C14–N17": 1.48, "N17–C18": 1.48, "N17–C22": 1.48, "Ni1–Cl27": 2.21}, "bader_charge_e": -0.36, "bader_charges_e": {"Ni1": 0.69, "C2": 0.29, "N6": -0.94, "C7": 0.29, "C11": 0.3, "C14": 0.31, "N17": -0.93, "C18": 0.3, "C22": 0.3, "Cl26": -0.73, "Cl27": -0.55}, "work_function_eV": {"the_layer_alone": 4.93, "with_it": 3.53}, "moment_of_the_cell_μB": 1.27, "wavenumbers_cm-1": "23i 43 50 60 69 78 81 89 127 144 178 190 203 219 223 230 253 259 264 277 281 313 328 382 391 430 437 456 496 580 756 788 921 935 979 990 999 1027 1038 1079 1082 1103 1143 1168 1191 1218 1229 1264 1264 1331 1362 1388 1390 1412 1417 1420 1423 1426 1433 1436 1442 1446 1449 1453 1456 2888 2893 2898 2905 2907 2911 2981 3000 3003 3005 3010 3015 3046 3048 3054 3058", "to_the_nearest_spectators_Å": ["Ni1–I(l) 3.40", "Cl26–I(l) 3.56", "C7–I(l) 3.73"], "structure_Å": "Ni1 0.00 0.00 3.17; C2 2.68 -0.88 4.06; H3 2.15 -1.73 4.52; H4 3.61 -0.67 4.62; H5 2.94 -1.16 3.03; N6 1.82 0.33 4.03; C7 2.61 1.41 3.41; H8 2.84 1.15 2.37; H9 2.04 2.35 3.42; H10 3.56 1.55 3.96; C11 1.46 0.72 5.42; H12 2.36 0.70 6.07; H13 1.11 1.77 5.38; C14 0.38 -0.18 5.98; H15 0.10 0.13 7.00; H16 0.74 -1.22 6.04; N17 -0.80 -0.17 5.08; C18 -1.64 1.02 5.31; H19 -2.46 1.02 4.59; H20 -2.05 1.02 6.34; H21 -1.05 1.94 5.16; C22 -1.62 -1.39 5.28; H23 -2.47 -1.37 4.60; H24 -1.98 -1.44 6.33; H25 -1.02 -2.28 5.06; Cl26 -0.27 2.46 2.09; Cl27 -1.93 -0.33 2.14; Si(s) -0.48 1.99 -0.02; Ni(s) -1.78 0.06 -0.16; I(l) 0.60 -3.25 2.38; I(l) -2.95 4.80 2.08; I(l) 4.69 4.30 2.30"}}, "notes": ["Each method takes the free molecule at its own lowest spin, with 0 unpaired electrons in rev-vdW-DF2, but 2 in r²SCAN+rVV10 and 2 in RPBE. On the surface they all began from rev-vdW-DF2's spin, so one that favours another may bind it too weakly, by up to several tenths of an eV.", "Ni(tmeda)Cl2* is bound differently on the clean face (Ni to 1 Si; Cl to 1 Si (×2)), so the two faces' values are of unlike states.", "In RPBE the reactant lies above the free molecule at this structure, so barriers and rates from that state mean little there."], "doubts": ["The barrier to getting through the layer from the gas has no estimate here, and may be what limits this step.", "Some of these results are doubtful; see the notes after them."], "notes_on_the_results": {"doubts": ["On PET-MAD 17 of 112 starts of Ni(tmeda)Cl2* on the clean face broke up, so it may split as it lands. Its state is only the lowest that stayed whole."]}, "run_times": ["a search for a fragment's layers with the learned potential PET-MAD (136 atoms): 3,030 s on 16 vCPUs (AMD EPYC).", "anneals by molecular dynamics, and relaxations with a learned potential, and not DFT (126 atoms): 107 s on one shared H100.", "relaxations with a learned potential, and not DFT (126 atoms): 1 s on one shared H100.", "rev-vdW-DF2 relaxation of a slab in our DFT code, 4 runs (126 atoms): 106 to 313 s each on 16 vCPUs (AMD EPYC, Intel Xeon).", "rev-vdW-DF2 single point on a slab in our DFT code, with a search for lower electronic states, 3 runs (126 atoms): 160 to 1,051 s each on 16 vCPUs (AMD EPYC, Intel Xeon).", "a search for a fragment's poses with the learned potential PET-MAD (147 atoms): 1,884 s on 16 vCPUs (AMD EPYC).", "a search for a step's saddles with the learned potential PET-MAD, 2 runs (147 to 153 atoms): 2,157 to 2,559 s each on 16 vCPUs (AMD EPYC).", "a search for a fragment's poses among spectators with the learned potential PET-MAD (153 atoms): 857 s on 16 vCPUs (Intel Xeon).", "rev-vdW-DF2 search for a saddle and its ends in our DFT code, with the learned potential PET-MAD choosing the steps (153 atoms): 3,557 s on 16 vCPUs (AMD EPYC).", "r²SCAN+rVV10 single point on a slab in our DFT code, with a search for lower electronic states (126 atoms): 626 s on 16 vCPUs (Intel Xeon).", "optB88-vdW single point on a slab in our DFT code, with a search for lower electronic states (126 atoms): 107 s on 16 vCPUs (AMD EPYC).", "RPBE single point on a slab in our DFT code, with a search for lower electronic states (126 atoms): 102 s on 16 vCPUs (Intel Xeon).", "rev-vdW-DF2 single point on a slab in our DFT code, with a search for lower electronic states (153 atoms): 513 s on 32 vCPUs (Intel Xeon).", "r²SCAN+rVV10 single point on a slab in our DFT code, with a search for lower electronic states (153 atoms): 417 s on 32 vCPUs (AMD EPYC).", "optB88-vdW single point on a slab in our DFT code, with a search for lower electronic states (153 atoms): 394 s on 32 vCPUs (Intel Xeon).", "RPBE single point on a slab in our DFT code, with a search for lower electronic states (153 atoms): 329 s on 32 vCPUs (Intel Xeon).", "rev-vdW-DF2 force constants of an adsorbate by finite differences in our DFT code, 5 runs (153 atoms): 2,051 to 4,566 s each on 16 vCPUs (AMD EPYC, Intel Xeon)."]}